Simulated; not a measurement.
{"formula": "HfPt8Cu2", "space_group": "C2/m", "property": "electric field gradients and quadrupole couplings", "method": {"name": "r²SCAN", "program": "dft", "known_error": "These runs use's own PAW data, which differ from the ground state's."}, "notes": ["The gradients are for atoms at rest. Vzz is the tensor's principal value of largest size. A coupling is the size of eQVzz/h, for the isotope's tabulated quadrupole moment Q (Stone, IAEA, INDC(NDS)-0833, 2021). A site's number counts its element's sites in the structure's order.", "Spin–orbit coupling is left out, which can move the gradients at and beside Hf and Pt. In our tests it moved some heavy elements' by next to nothing, and Bi's in Bi₂Se₃ by over half."], "caution": "Some of these results are doubtful; see the notes after them.", "values": {"sites": {"Hf": {"Vzz_1e21_V_per_m2": -4.4, "asymmetry": 0.74, "isotope": "177Hf", "quadrupole_coupling_size_MHz": 359, "highest_NQR_line_MHz": 72.4}, "Pt1": {"Vzz_1e21_V_per_m2": 3.12, "asymmetry": 0.42, "Vzz_axis": "at 47° to its shortest bond (to Cu)"}, "Pt2": {"Vzz_1e21_V_per_m2": 4.36, "asymmetry": 0.27, "Vzz_axis": "at 53° to its shortest bond (to Cu)"}, "Pt3": {"Vzz_1e21_V_per_m2": -8.65, "asymmetry": 0.47, "Vzz_axis": "at 39° to its shortest bond (to Cu)"}, "Pt4": {"Vzz_1e21_V_per_m2": -5.16, "asymmetry": 0.46, "Vzz_axis": "at 47° to its shortest bond (to Cu)"}, "Cu": {"Vzz_1e21_V_per_m2": 0.95, "asymmetry": 0.78, "isotope": "63Cu", "quadrupole_coupling_size_MHz": 5.07, "highest_NQR_line_MHz": 2.78}}}, "structure": {"cell": {"a": 14.079, "b": 3.942, "c": 6.232, "beta": 106.59}, "sites": [["Hf", "2a", 0, 0, 0], ["Pt", "4i", 0.0972, 0, 0.4543], ["Pt", "4i", 0.1834, 0, 0.9193], ["Pt", "4i", 0.3612, 0, 0.8098], ["Pt", "4i", 0.4521, 0, 0.2765], ["Cu", "4i", 0.274, 0, 0.3652]], "relaxed_in": "r²SCAN", "starting_structure": "a calculated one from the Alexandria database"}, "ground_state": {"method": "r²SCAN", "program": "dft", "energy_above_hull_meV_per_atom": 59, "magnetic_order": "none"}, "notes_on_the_results": {"notes": ["By Löwdin's projections in the DFT code, Pt2's d orbitals hold 9.00 electrons, and dxy + dx²−y² − (dxz + dyz)/2 − dz² is −0.05, with z along the axis of Vzz; Pt3's d orbitals hold 9.01 electrons, and dxy + dx²−y² − (dxz + dyz)/2 − dz² is +0.02, with z along the axis of Vzz; Pt4's d orbitals hold 9.01 electrons, and dxy + dx²−y² − (dxz + dyz)/2 − dz² is 0.00, with z along the axis of Vzz. These counts move charge from anions to cations, so they compare only between sites with like neighbours, and to about 0.03 electron. A positive imbalance makes Vzz more positive, but uneven p orbitals, which aren't counted, often outweigh it.", "The gradient at Pt1, Pt2, Pt3 and Pt4 is what is left of large parts that cancel.", "At Hf and Cu, a coarser mesh of k-points may change the gradient by up to a quarter, or by 0.04 × 10²¹ V/m² where it is small.", "We haven't compared a gradient at Pt1, Pt2, Pt3 and Pt4 with measurement, so the known error doesn't cover it."]}, "run_times": {"this_property": ["r²SCAN single point with electric field gradients (11 atoms, 1,250 k-points): 53 s on 16 vCPUs (Intel Xeon).", "r²SCAN single point with electric field gradients on a coarser k-mesh as a check (11 atoms, 600 k-points): 1.9 min on 4 vCPUs (Intel Xeon).", "r²SCAN single point (11 atoms, 600 k-points): 27 s on 16 vCPUs (Intel Xeon).", "Together these used 29 vCPU-minutes."]}}